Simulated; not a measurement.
{"formula": "Ca4SiN4", "space_group": "P2_1/c", "property": "point defect", "of": {"defect": "Si vacancy"}, "method": {"name": "r²SCAN supercell at one k-point, searched from several starting structures in PBEsol, corrected for its size, and set against HSE06's band edges", "program": "VASP 6.6.1, with our DFT code for the band edges and the permittivity, our DFT code for the search for higher spins, and pydefect 0.10.1 for the correction"}, "notes": ["Charges from +4 to −4 were calculated, in a supercell of 72 atoms whose images lie 10.9 Å apart. There, at one mean-value k-point, away from Γ, VASP relaxed 73 defect structures with PBEsol, and then, with r²SCAN, the best at each charge that the defect held. A relaxation stops, often at its first step in the second functional, once it is predicted to gain under 4 meV more in the first or 8 meV in the second, and that gain is counted. One that runs out of steps may have up to 50 meV left. The size correction (after Kumagai and Oba) uses a static permittivity of 13.2 to 17.7 by axis.", "At a charge of −2 or above, the vacancy's holes can bond the anions around it in many ways. So further starting structures brought those anions together, or moved one towards the empty site. The most promising new structures, if any, were also relaxed in r²SCAN, and count where it finds them clearly lower. A still lower one isn't ruled out.", "N₂ is taken as no richer than at 1000 K and 1 bar, and all else is at 0 K.", "The remaining notes are on the crystal's structure and ground state.", "The gap in r²SCAN is typically 20 to 30% too narrow, by our tests."], "caution": "The crystal's structure or ground state is in some doubt; see the notes after the results.", "values": {"host_band_gap_eV": 2.46, "stable_charges": [4, 3, 2, 1, 0, -1, -2], "transition_levels": [{"charges": "+4/+3", "above_valence_band_eV": 0.36, "below_conduction_band_eV": 2.11}, {"charges": "+3/+2", "above_valence_band_eV": 0.69, "below_conduction_band_eV": 1.78}, {"charges": "+2/+1", "above_valence_band_eV": 1.28, "below_conduction_band_eV": 1.19}, {"charges": "+1/0", "above_valence_band_eV": 1.46, "below_conduction_band_eV": 1.0}, {"charges": "0/-1", "above_valence_band_eV": 1.6, "below_conduction_band_eV": 0.86}, {"charges": "-1/-2", "above_valence_band_eV": 2.13, "below_conduction_band_eV": 0.34}], "formation_energy_with_fermi_level_at_valence_band_top_eV": {"+4": 0.62, "+3": 0.98, "+2": 1.66, "+1": 2.94, "0": 4.4, "-1": 6.0, "-2": 8.12, "-3": 11.02, "-4": 13.39}, "formation_energy_with_fermi_level_in_mid_gap_eV": 4.13, "growth_for_these_energies": {"favours_the_defect": "most", "chemical_potentials_from_elements_at_0_K_eV": {"Si": -3.39}, "in_equilibrium_with": ["N₂ gas at 1000 K and 1 bar", "solid Ca₇SiN₆ from the Materials Project"]}, "opposite_growth": {"chemical_potentials_from_elements_at_0_K_eV": {"Si": -1.58}, "in_equilibrium_with": ["solid Ca₅Si₂N₆ from the Materials Project", "solid Ca₂N from the Materials Project"], "adds_to_formation_energy_eV": 1.81}, "unpaired_electrons": {"+4": 0, "+3": 1, "+2": 0, "+1": 1, "0": 2, "-1": 1, "-2": 0}, "capture_of_a_carrier": {"charge_before": 1, "captures": "hole", "zero_phonon_line_eV": 1.28, "relaxation_energy_eV": null, "mean_phonon_energy_meV": null, "huang_rhys_factor": null, "classical_barrier_to_nonradiative_capture_eV": null, "emission_peak_if_radiative_eV": null, "emission_width_at_300_K_eV": null}}, "structure": {"cell": {"a": 9.138, "b": 5.958, "c": 10.952, "beta": 116.29}, "sites": [["Ca", "4e", 0.0459, 0.0805, 0.3787], ["Ca", "4e", 0.149, 0.0776, 0.154], ["Ca", "4e", 0.3548, 0.6514, 0.2317], ["Ca", "4e", 0.4194, 0.244, 0.4563], ["Si", "4e", 0.233, 0.6464, 0.4516], ["N", "4e", 0.0941, 0.7458, 0.5114], ["N", "4e", 0.1626, 0.0684, 0.8256], ["N", "4e", 0.3001, 0.621, 0.8885], ["N", "4e", 0.3984, 0.5306, 0.6047]], "relaxed_in": "r²SCAN", "starting_structure": "a measured one from the Crystallography Open Database"}, "ground_state": {"method": "r²SCAN", "program": "our DFT code", "energy_above_hull_meV_per_atom": 0, "magnetic_order": "none"}, "notes_on_the_results": {"notes": ["Aligned by the mean electrostatic potential, HSE06's valence-band top lies 0.52 eV below r²SCAN's, and its conduction-band bottom 0.11 eV above r²SCAN's, whose gap is 1.84 eV with the supercell's settings. Unless it is said below, a deep level stays put while those edges move, so its depth changes by that edge's shift.", "At a charge of −2, one Ca atom nearby moves 2.4 Å, into the empty site, and then has 4 N at 2.27 to 2.46 Å, and two N have formed a bond of 1.44 Å. At a charge of −1, with one unpaired electron and 82% of the atoms' spin on two N, one Ca atom nearby moves 2.2 Å towards the site, and then has 4 N at 2.24 to 2.48 Å, and two N have formed a bond of 1.35 Å. At a charge of 0, with two unpaired electrons and 80% of the atoms' spin on two N, one Ca atom nearby moves 2.2 Å towards the site, and then has 4 N at 2.22 to 2.53 Å, and two N have formed a bond of 1.29 Å. At a charge of +1, with one unpaired electron and 62% of the atoms' spin on five Ca and one N, one N atom nearby moves 2.1 Å, into the empty site, and then has 2 N at 1.33 Å. At a charge of +2, one N atom nearby moves 2.0 Å, into the empty site, and then has 2 N at 1.32 Å.", "At a charge of −4 it or the atoms near it can rearrange, but the best such structure that was found misses being stable by 0.34 eV where it comes nearest: its 4 nearest N (at first 1.77 to 1.82 Å away) move by 0.3 to 0.5 Å outwards.", "Where a closed shell's last filled and first empty orbitals lay close in energy and were at least partly localised, our DFT code relaxed it in r²SCAN both without spin and as a triplet. For the charge of 0, where they lay 0.23 eV apart, the triplet was then relaxed in VASP too, and there it lies 0.50 eV lower than the closed shell, and so takes its place. No state with opposed spins and no net moment was sought.", "At a charge of +1 the defect can capture a hole from the valence-band top, which frees 1.28 eV. The energy that the atoms then give to phonons is too sensitive to the small forces that were left on the initial structure, so it isn't given, and nor is what follows from it. Any error in HSE06's gap passes into these energies. The hole is taken from its band's edge, though by this method it first traps itself in this crystal, by 0.31 eV, which would lower the zero-phonon line by as much.", "The size correction reaches 3.0 eV, so the energy at a charge of +4, −3 and −4 is less sure. The level (+4/+3) lies inside r²SCAN's own valence band, and would leave the gap if it moved with that edge to HSE06's. By this method, the last hole at a charge of +4 is bound hardly more deeply, if at all, than one that traps itself in the perfect crystal, which gains 0.31 eV with its self-interaction avoided. So it may belong or pass to the host, and that charge may not be stable. The charges +1 and 0 are stable by 0.09 eV at most, which is within this method's error, so they may not all be stable. Its structure at a charge of +4 and +3 isn't described here, and may differ by bonds that are broken or made. Each charge's spin was chosen at a k-point that splits degenerate levels, and in PBEsol unless another came close there or a triplet was run as above, so a higher one may be the true one. At a charge of −2 it has in effect become Ca on Si's site beside a vacancy of Ca. No barrier to that change was calculated, so a plain vacancy may persist, with other levels. Only the nearest neighbours are listed, so longer bonds may be left out. HSE06 often makes so wide a gap too narrow, by a few tenths of an eV or, in the widest, by over 2 eV, so levels may lie further from one edge or both than is given, and one just inside the true gap may be missed. The edges' error also passes into the formation energies of charged states, and of those with a shallow or localised carrier.", "The remaining notes are on the crystal's structure and ground state.", "Learned potentials relaxed some other structures of this formula and put them higher, and DFT didn't calculate them, so one may still be lower."], "on_the_method": {"known_error": "This sort of defect wasn't checked systematically, but donors' levels deeper than 0.1 eV were 0.4 eV from measured ones on average, and anion vacancies' 0.6 eV; formation energies were 0.5 eV off for Schottky and Frenkel pairs, nearly all in halides, and a like calculation of neutral oxygen vacancies was 0.8 eV off."}}, "run_times": {"this_property": ["Our DFT code, r²SCAN single point (36 atoms, 24 k-points): 13 s on 4 vCPUs (Intel Xeon 6975P-C).", "Our DFT code, HSE06 single point (36 atoms, 24 k-points): 2.1 min on 32 vCPUs (AMD EPYC).", "Our DFT code, r²SCAN single point with band energies (36 atoms, 50 k-points, bands at 4 k-points): 9 s on 16 vCPUs (AMD EPYC).", "Our DFT code, r²SCAN DFPT Γ-point phonons, permittivity and Born charges with their ground state (36 atoms, 36 k-points, further k-points of its own for the field's response): 1.9 min on 16 vCPUs (AMD EPYC).", "pydefect, finite-size charge corrections, 80 runs: 2 to 5 s each on 4 vCPUs, summing to 3.5 min.", "Our DFT code, r²SCAN relaxation of a supercell's atoms, to compare its spins, 2 runs (71 atoms, 1 k-point): 2.2 min (3 steps) and 6.4 min (spin-polarised, 5 steps) on 4 vCPUs (Intel Xeon).", "Its runs, timed or not, include those on the perfect crystal, and any on an element, but not those behind its hull of competing phases."]}}